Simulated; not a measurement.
{"formula": "Ba3AuGa", "space_group": "C2/m", "property": "orbital make-up of the electronic states", "method": {"name": "r²SCAN, with Löwdin's projections of the states", "program": "our DFT code", "known_error": "In our tests on 61 crystals, our DFT code and VASP agreed within 0.05 eV on a centre and 1 point on a share nine times in ten, but another choice of orbitals often changes a share by 10 to 60% of itself, and typically moves a centre by 0.1 eV, or by 0.3 for an early metal's d and 0.7 for a metal's p."}, "notes": ["Our DFT code projects the states on free atoms' orbitals, made orthogonal by Löwdin's method, and our own script averages over energy, so counts and shares are approximate.", "The values leave out spin–orbit coupling."], "caution": "Some of these results are doubtful; see the notes after them.", "structure": {"cell": {"a": 19.775, "b": 4.348, "c": 10.096, "beta": 100.38}, "sites": [["Ba", "4i", 0.0597, 0, 0.3604], ["Ba", "4i", 0.2153, 0, 0.6927], ["Ba", "4i", 0.4012, 0, 0.0483], ["Au", "4i", 0.427, 0, 0.3872], ["Ga", "4i", 0.2291, 0, 0.0439]], "relaxed_in": "r²SCAN", "starting_structure": "a calculated one from the Alexandria database"}, "values": {"filled_shells": null, "shares_at_the_fermi_level_percent": null}, "ground_state": {"method": "r²SCAN", "program": "our DFT code", "energy_above_hull_meV_per_atom": 60, "magnetic_order": "ferromagnetic", "kind_of_order_is_decided_in_this_method": false}, "notes_on_the_results": {"notes": ["A run for this analysis departs from the ground state's: a moment differs by 0.20 μB. So one of the two isn't converged, or they are in different states. For that reason its figures, which follow, don't count as the crystal's values. Filled states per atom, of the shells that this analysis covers, with their centre, and in brackets their mean energies around the 10% and the 90% mark: Ba 5p, 6.0 electrons at −14.43 eV (−14.70 to −14.22); Au 5d, 9.8 electrons at −4.50 eV (−4.81 to −4.23); Ga 4s, 1.4 electrons at −5.93 eV (−7.88 to −2.78); Ga 4p, 2.8 electrons at −1.74 eV (−7.36 to −0.36). Energies are from the Fermi level, and states are counted down to −12 eV, or −17 for Ba 5p, Ga 4s and Ga 4p. A shell may have gaps between its marks, and a little weight in a distant band can pull either one far out.", "A run for this analysis departs from the ground state's: a moment differs by 0.20 μB. So one of the two isn't converged, or they are in different states. For that reason its figures, which follow, don't count as the crystal's values. States at the Fermi level, per eV and per atom of each element: Ba 5d 0.961, Au 5d 0.034, Ga 4s 0.047 and Ga 4p 0.504. So the states there are 66% Ba 5d, 1% Au 5d, 1% Ga 4s, 12% Ga 4p and 21% in other orbitals. The d shell of Ba is wide enough to take in part of its neighbours' states, so its share can be too high. All the states, of both spins, per eV and atom: 0.875 at the Fermi level. Below it they average 0.956 over 0.3 eV and 0.654 over 1.5 eV, and above it 0.969 and 1.089. Within 1.5 eV of the Fermi level, and averaged over about 0.1 eV, that density is highest (1.31) at +0.35 eV. It is lowest (0.28) at −1.25 eV.", "The remaining notes are on the crystal's structure and ground state.", "The magnetic order is undecided, since a rougher run with opposed spins, which are slight within the atomic spheres, ended near or below parallel spins and wasn't followed up. DFT often gives a metal weak moments that the real one lacks, so this one's may not be real."]}, "run_times": {"this_property": ["Our DFT code, r²SCAN single point with density of states, 8 runs (10 atoms, 1,792-point k-mesh for the density of states, spin-polarised): from 5.7 min (324 k-points) to 26 min (1,014 k-points) on 16 vCPUs, summing to 2.1 h.", "Of these, the runs added for the analysis of the shells (methods run: r²SCAN) used 17 vCPU-hours.", "Of these, the runs added for the analysis of the Fermi level (methods run: r²SCAN) used 17 vCPU-hours.", "A calculation may also rest on runs that weren't added for it."]}}